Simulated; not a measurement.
{"material": "amorphous Ta₅₄Si₃₀Al₈La₈ oxide", "family": "amorphous high-κ oxides", "design": {"base": "Ta", "second": "Si", "second_percent": 30, "third": "Al", "third_percent": 8, "fourth": "La", "fourth_percent": 8, "nitrogen": 0}, "nominal_atomic_percent": {"Al": 2.51, "La": 2.51, "O": 68.65, "Si": 9.4, "Ta": 16.93}, "method": "One cell of this glass, which learned potentials quenched from the melt and DFT then relaxed. One cell's values scatter about the glass's. Springs kept the hot anions from pairing. So fast a quench leaves more disorder than a real glass has, and the composition may really crystallise or unmix. VASP then calculated the cells in r²SCAN+rVV10 at one k-point, without spin. A learned potential proposes how the ions follow a strain or a field, and directions in which it slides are pinned. That can leave one cell's modulus a fifth too high. The moduli are Voigt's averages, an upper bound. Neighbours are counted within 1.32 times the cation's usual distance to its three nearest anions, and their means are over the cations. The mean bond length averages each kind of bond's median. The formation energy is from the elements' crystals and molecules, with no correction. The electrons' responses are plain r²SCAN's. The spectrum is of independent electrons on a finer mesh, with the empty bands raised by HSE06's shift. Tauc's line is fitted where α is 30,000 to 200,000 per cm, and no gap is given where it ends well below the cells' lowest transitions. The index is at 633 nm, from ε∞ in a finite field, with that spectrum's dispersion.", "check_against_measurements": {"summary": "Against measurements on dense films and bulk glasses of oxides and oxynitrides, this method's mean error, and its root-mean-square error in a change, were: density 1% low and 5% (45 cases); Young's modulus 18% low and 21% (29 cases); index 1% high and 3% (34 cases); dielectric constant κ 3% low and 37% (76 cases); Tauc gap 13% low and 23% (31 cases, and 1 with no value). Over amorphous materials of all sorts, they were 1% high and 2% for 50 bond lengths, and 1% high and 13% for 53 coordination numbers. No formation energy or thermal conductivity was compared.", "properties": {"density": {"bar": "met", "least_change_taken_as_resolved": "12%"}, "Young's modulus": {"bar": "missed, with an error in a change of 21% (23% among films), against a bar of 11% and 64% for predicting no change", "least_change_taken_as_resolved": "26%"}, "refractive index": {"bar": "missed, with an error in a change of 4.1% among films, against a bar of 3.5% and 19% for predicting no change", "least_change_taken_as_resolved": "7%"}, "dielectric constant κ": {"bar": "missed, with an error in a change of 37% (45% among films), against a bar of 15% and 90% for predicting no change", "least_change_taken_as_resolved": "57%"}, "Tauc gap": {"bar": "missed, with an error in a change of 23%, against a bar of 9% and 39% for predicting no change", "least_change_taken_as_resolved": "26%"}, "mean bond length": {"bar": "missed, with an error in a change of 2.7% among films, against a bar of 2% and 22% for predicting no change", "least_change_taken_as_resolved": "4%"}, "mean coordination number": {"bar": "missed, with an error in a change of 13% (15% among films), against a bar of 10% and 69% for predicting no change", "least_change_taken_as_resolved": "17%"}}}, "atoms_in_the_cell": {"Al": 3, "La": 2, "O": 70, "Si": 10, "Ta": 17}, "density_g_per_cm3": 5.48, "youngs_modulus_gpa": 77.038, "mean_coordination": 5.094, "mean_bond_length_angstrom": 1.919, "formation_energy_ev_per_atom": -3.067, "static_dielectric_constant": 11.373, "refractive_index": 1.844, "tauc_gap_ev": 5.057, "bulk_modulus_gpa": 61.096, "shear_modulus_gpa": 29.863, "electronic_dielectric_constant": 3.295, "hse06_gap_between_levels_at_gamma_ev": 4.904, "failures": [], "structure_from_the_learned_potential": {"cubic_cell_side_angstrom": 11.378, "positions_angstrom": {"Al": [[1.005, 9.127, 4.333], [0.087, 8.401, 10.64], [3.158, 3.643, 7.502]], "La": [[4.136, 1.847, 10.498], [1.245, 4.911, 10.471]], "O": [[1.766, 1.466, 10.456], [5.507, 7.176, 6.944], [7.004, 7.686, 0.366], [9.062, 1.63, 7.298], [8.244, 10.353, 10.679], [2.878, 4.412, 0.83], [4.566, 9.509, 7.399], [3.481, 4.471, 9.084], [5.353, 9.139, 10.145], [2.998, 11.021, 8.986], [10.883, 3.619, 10.473], [1.306, 5.052, 4.392], [9.992, 6.417, 4.249], [4.249, 11.267, 0.201], [9.454, 8.041, 1.967], [11.234, 6.196, 6.668], [0.644, 7.162, 9.457], [7.537, 3.748, 6.578], [6.824, 0.847, 0.43], [0.689, 2.612, 5.198], [8.432, 3.735, 0.088], [0.156, 8.436, 5.785], [8.881, 3.752, 8.82], [2.986, 8.038, 0.134], [5.936, 4.863, 8.294], [4.791, 9.241, 4.61], [2.372, 9.565, 2.908], [9.683, 8.396, 10.563], [9.608, 10.708, 8.453], [3.458, 1.967, 7.804], [0.409, 7.58, 0.792], [9.087, 9.106, 5.068], [4.066, 4.49, 3.296], [3.85, 4.224, 6.029], [9.912, 8.144, 7.737], [4.894, 6.723, 9.756], [2.462, 9.449, 5.39], [3.787, 6.631, 4.911], [4.817, 0.172, 3.005], [5.341, 4.196, 10.812], [5.958, 5.27, 4.958], [8.83, 2.64, 2.525], [6.799, 4.234, 2.04], [11.109, 1.448, 2.988], [4.694, 2.451, 1.303], [7.168, 9.738, 8.002], [8.219, 6.502, 6.424], [1.454, 4.108, 7.489], [0.606, 10.082, 10.759], [0.919, 9.622, 8.205], [1.843, 2.837, 2.862], [10.38, 11.227, 6.007], [0.158, 0.929, 8.205], [2.074, 0.584, 4.134], [4.994, 9.128, 1.554], [9.383, 0.452, 1.189], [9.015, 1.551, 10.259], [5.6, 0.713, 8.737], [2.766, 6.583, 2.477], [7.513, 7.548, 9.029], [10.045, 3.865, 6.374], [2.564, 7.483, 7.2], [11.143, 10.192, 3.781], [4.954, 6.198, 1.101], [8.941, 0.22, 3.8], [7.344, 10.034, 1.774], [9.24, 5.267, 2.019], [4.331, 0.314, 5.74], [0.443, 5.211, 1.699], [0.613, 7.71, 3.255]], "Si": [[10.165, 0.467, 7.463], [9.562, 1.187, 2.635], [9.355, 3.163, 10.264], [9.853, 10.53, 4.645], [4.934, 5.116, 9.532], [4.335, 5.113, 4.792], [8.335, 0.516, 11.306], [1.053, 1.804, 3.843], [8.889, 3.218, 7.291], [8.357, 3.953, 1.689]], "Ta": [[10.565, 6.596, 2.439], [2.04, 4.676, 2.583], [5.569, 10.987, 1.394], [1.223, 11.367, 9.514], [0.819, 7.914, 7.638], [8.764, 9.095, 8.898], [3.972, 8.208, 5.952], [8.301, 8.868, 0.731], [0.427, 4.396, 5.981], [5.022, 4.232, 1.416], [6.709, 5.451, 6.653], [2.048, 8.081, 1.791], [9.786, 7.478, 5.798], [5.897, 8.42, 8.524], [3.609, 10.806, 4.271], [4.931, 7.816, 0.206], [4.265, 0.216, 7.681]]}}, "structure_relaxed_by_dft": {"cubic_cell_side_angstrom": 11.358, "positions_angstrom": {"Al": [[1.009, 9.114, 4.335], [0.099, 8.398, 10.637], [3.172, 3.642, 7.482]], "La": [[4.155, 1.834, 10.45], [1.247, 4.817, 10.412]], "O": [[1.769, 1.526, 10.399], [5.489, 7.154, 6.926], [6.994, 7.683, 0.365], [9.039, 1.617, 7.262], [8.222, 10.326, 10.652], [2.892, 4.369, 0.822], [4.577, 9.494, 7.388], [3.504, 4.458, 9.065], [5.354, 9.138, 10.127], [3.006, 11.026, 8.963], [10.818, 3.606, 10.409], [1.305, 5.032, 4.381], [10.004, 6.389, 4.262], [4.197, 11.231, 0.186], [9.419, 8.038, 2.024], [11.234, 6.197, 6.674], [0.653, 7.161, 9.456], [7.494, 3.709, 6.503], [6.782, 0.853, 0.392], [0.668, 2.609, 5.208], [8.386, 3.723, 0.095], [0.164, 8.426, 5.784], [8.77, 3.734, 8.793], [2.974, 8.018, 0.121], [5.963, 4.852, 8.282], [4.781, 9.229, 4.605], [2.385, 9.556, 2.936], [9.678, 8.395, 10.574], [9.619, 10.692, 8.44], [3.493, 1.975, 7.793], [0.393, 7.604, 0.823], [9.063, 9.072, 5.079], [4.047, 4.473, 3.285], [3.891, 4.229, 6.021], [9.921, 8.122, 7.75], [4.901, 6.715, 9.739], [2.458, 9.444, 5.412], [3.758, 6.624, 4.891], [4.78, 0.203, 3.002], [5.363, 4.187, 10.794], [5.963, 5.302, 4.897], [8.792, 2.637, 2.533], [6.775, 4.249, 2.066], [11.063, 1.426, 3.005], [4.737, 2.412, 1.29], [7.172, 9.707, 7.975], [8.214, 6.472, 6.445], [1.468, 4.103, 7.488], [0.628, 10.077, 10.745], [0.928, 9.633, 8.198], [1.812, 2.822, 2.85], [10.381, 11.201, 5.979], [0.174, 0.958, 8.162], [2.041, 0.577, 4.161], [4.973, 9.125, 1.562], [9.339, 0.448, 1.187], [8.973, 1.542, 10.223], [5.642, 0.7, 8.718], [2.76, 6.562, 2.45], [7.513, 7.534, 9.037], [10.017, 3.886, 6.403], [2.58, 7.464, 7.216], [11.103, 10.142, 3.749], [4.942, 6.188, 1.095], [8.896, 0.204, 3.801], [7.303, 10.041, 1.761], [9.229, 5.262, 2.012], [4.346, 0.325, 5.73], [0.45, 5.21, 1.677], [0.641, 7.685, 3.269]], "Si": [[10.16, 0.47, 7.434], [9.516, 1.179, 2.64], [9.284, 3.158, 10.229], [9.826, 10.493, 4.631], [4.958, 5.105, 9.512], [4.343, 5.118, 4.766], [8.299, 0.511, 11.272], [1.029, 1.798, 3.847], [8.833, 3.203, 7.261], [8.327, 3.954, 1.697]], "Ta": [[10.554, 6.59, 2.44], [2.039, 4.666, 2.575], [5.529, 10.998, 1.385], [1.224, 0.012, 9.488], [0.828, 7.914, 7.636], [8.758, 9.085, 8.903], [3.964, 8.188, 5.948], [8.291, 8.862, 0.755], [0.422, 4.391, 5.983], [5.008, 4.215, 1.409], [6.694, 5.427, 6.614], [2.049, 8.082, 1.79], [9.774, 7.452, 5.814], [5.892, 8.393, 8.511], [3.595, 10.793, 4.268], [4.926, 7.81, 0.205], [4.295, 0.211, 7.662]]}}, "run_times": ["melt and quench on the learned potential PET-MAD-S 1.6, 6 runs (99 to 102 atoms): 3,841 to 5,104 s each on 4 vCPUs (Intel Xeon).", "r²SCAN+rVV10 relaxation in VASP, 6 runs (99 to 102 atoms): 763 to 2,235 s each on 16 vCPUs (AMD EPYC, Intel Xeon).", "r²SCAN response to a field in VASP, 3 runs (99 to 102 atoms): 1,360 to 3,021 s each on 16 vCPUs (AMD EPYC, Intel Xeon).", "r²SCAN+rVV10 force constants in VASP, 3 runs (99 to 102 atoms): 641 to 1,106 s each on 16 vCPUs (AMD EPYC, Intel Xeon).", "r²SCAN+rVV10 elastic constants in VASP, 5 runs (99 to 102 atoms): 961 to 1,787 s each on 16 vCPUs (AMD EPYC, Intel Xeon).", "HSE06 levels in VASP, 3 runs (99 to 102 atoms): 242 to 360 s each on 16 vCPUs (AMD EPYC, Intel Xeon).", "r²SCAN optical spectrum in VASP, 3 runs (99 to 102 atoms): 671 to 1,093 s each on 16 vCPUs (AMD EPYC, Intel Xeon).", "r²SCAN response to a field in VASP (again, by damped steps, as the Born charges had missed their sum rule), 2 runs (99 to 102 atoms): 2,791 to 3,730 s each on 16 vCPUs (AMD EPYC)."]}